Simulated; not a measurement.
{"formula": "RbHfF5", "space_group": "Cmce", "property": "point defect", "of": {"defect": "O on F's site", "site": ["F", "8f", 0, 0.063, 0.7907]}, "method": {"name": "r²SCAN supercell at one k-point, searched from several starting structures in PBEsol, corrected for its size, and set against HSE06's band edges", "program": "VASP 6.6.1, with our DFT code for the band edges and the permittivity, and pydefect 0.10.1 for the correction", "known_error": "Twenty-four acceptors' levels were 0.26 eV from measured ones on average, and mostly too deep; formation energies were 0.5 eV off for Schottky and Frenkel pairs, nearly all in halides, and a like calculation of neutral oxygen vacancies was 0.8 eV off."}, "notes": ["The band edges are HSE06's, by our DFT code, 9.1 eV apart. Aligned by the mean electrostatic potential, HSE06's valence-band top lies 1.06 eV below r²SCAN's, and its conduction-band bottom 0.60 eV above r²SCAN's, whose gap is 7.46 eV with the supercell's settings. These values leave out spin–orbit coupling, which narrows the ground state's gap by 0.03 eV. Unless it is said below, a deep level stays put while those edges move, so its depth changes by that edge's shift.", "Each charge's spin was chosen at a k-point that splits degenerate levels, and in PBEsol unless another came close there, so a higher one may be the true one. Only the nearest neighbours are listed, so longer bonds may be left out.", "The remaining notes are on the crystal's structure and ground state.", "The gap of a halide in r²SCAN is typically 25 to 35% too narrow, by our tests."], "caution": "Some of these results are doubtful; see the notes after them.", "values": {"stable_charges": null, "transition_levels": null, "formation_energy_with_fermi_level_at_valence_band_top_eV": null, "formation_energy_with_fermi_level_in_mid_gap_eV": null}, "structure": {"cell": {"a": 13.326, "b": 7.921, "c": 7.917}, "sites": [["Rb", "8d", 0.2033, 0, 0], ["Hf", "8f", 0, 0.1621, 0.3385], ["F", "8d", 0.4121, 0, 0], ["F", "8f", 0, 0.063, 0.7907], ["F", "8f", 0, 0.2096, 0.0643], ["F", "16g", 0.1443, 0.2142, 0.2895]], "relaxed_in": "r²SCAN", "starting_structure": "a measured one from the Crystallography Open Database"}, "ground_state": {"method": "r²SCAN", "program": "our DFT code", "energy_above_hull_meV_per_atom": 0, "magnetic_order": "none"}, "notes_on_the_results": {"notes": ["Charges from +3 to −1 were calculated, in a supercell of 84 atoms whose images lie 11.1 Å apart. There, at one mean-value k-point, away from Γ, VASP relaxed 21 defect structures with PBEsol, and then, with r²SCAN, the best at each charge that the defect held. A relaxation stops, often at its first step in the second functional, once it is predicted to gain under 4 meV more in the first or 8 meV in the second, and that gain is counted. One that runs out of steps may have up to 50 meV left. The size correction (after Kumagai and Oba) uses a static permittivity of 6.3 to 9.2 by axis. Of three sites it is on the one that is lowest at a charge of −1, by 0.39 and 0.99 eV in PBEsol. Its other charges were started only there, and on another site its levels may differ. Of the five sites that F has, only three were calculated.", "The defect's levels aren't settled, since at a charge of +3 a run didn't finish or didn't settle.", "The study goes on without counting those runs of the defect, so none of the numbers below is settled. As the Fermi level rises through the gap, the defect's charge goes from +2 to +1, then 0, then −1. (+2/+1) lies 1.04 eV above the valence-band top and 8.07 eV below the conduction-band bottom. (+1/0) lies 1.91 eV above the valence-band top and 7.20 eV below the conduction-band bottom. (0/−1) lies 3.78 eV above the valence-band top and 5.34 eV below the conduction-band bottom. A missing state could only deepen the acceptor level.", "At a charge of −1, it has 2 Hf at 1.93 to 2.01 Å and 2 F at 2.51 to 2.54 Å, where F had 2 Hf at 2.06 to 2.21 Å and 2 F at 2.45 Å. At a charge of 0, with one unpaired electron and 83% of the atoms' spin on one O, it has 2 Hf at 2.09 to 2.19 Å and 3 F at 2.42 to 2.46 Å, where F had 2 Hf at 2.06 to 2.21 Å and 3 F at 2.45 to 2.54 Å. At a charge of +1, it has 3 F at 1.48 to 2.54 Å and 1 Hf at 2.15 Å, where F had 2 Hf at 2.06 to 2.21 Å and 2 F at 2.45 Å (of which 1 Hf is now 2.45 Å away), and lies 0.6 Å off the site, and one F atom has moved 1.1 Å towards the defect's site. At a charge of +2, with one unpaired electron and 63% of the atoms' spin on one O, it has 2 F at 1.38 to 2.55 Å, where F had 2 Hf at 2.06 to 2.21 Å and 2 F at 2.45 Å (of which 2 Hf are now 2.27 to 3.32 Å away and 1 F is now 3.11 Å away), and lies 1.5 Å off the site, and one F atom has moved 1.1 Å off its site.", "Formation energy, not settled: 1.10 eV with the Fermi level in mid-gap (−1.08 eV at the valence-band top and −3.46 eV at the conduction-band bottom), under the conditions of growth that favour the defect most, with chemical potentials, counted from the elements at 0 K, of −1.10 eV for O and −2.71 eV for F, in equilibrium with O₂ gas at 1000 K and 1 bar, solid Rb₂HfF₆ from the Materials Project and solid Rb₂Hf₃OF₁₂ from the Materials Project. Where the energy is below zero, the defect would form until it had moved the Fermi level.", "At a charge of 0 the defect can capture an electron from the conduction-band bottom, which frees 5.34 eV. Its luminescence isn't settled, since its levels aren't, so these numbers are only for information. The atoms then move, by 4.6 amu^½ Å in mass-weighted distance, and give 2.02 eV to phonons, so the emission peaks at 3.32 eV. Of that relaxation, 0.61 eV is the correction for the cell's size, mostly for the ions' polarisation beyond it. The motion and its forces are only those within the cell. By the forces that set off that motion, the phonons' mean energy is 42 meV, and so the Huang–Rhys factor is 47. That makes the band 0.69 eV wide at half its height in the cold, and 0.84 eV at 300 K. The two states' parabolas cross 1.4 eV up, which is the classical barrier to capture without light. Any error in HSE06's gap passes into these energies.", "At a charge of +3 at least one starting structure didn't settle, or rearranged the whole cell, and is left out. The spin isn't settled, since with two unpaired electrons the charge of +1 lies only about 0.02 eV higher than with none.", "The remaining notes are on the crystal's structure and ground state.", "The crystal's relaxation began in space group P2_1/c with 28 atoms in the primitive cell, and ended within 0.03 Å of the higher symmetry of space group Cmce."]}, "run_times": {"this_property": ["Our DFT code, r²SCAN single point (28 atoms, 3×3×3 k-mesh): 22 s on 4 vCPUs (Intel Xeon).", "Our DFT code, r²SCAN single point (28 atoms, 90 k-points): 8 s on 16 vCPUs (AMD EPYC).", "Our DFT code, HSE06 single point with band energies (28 atoms, 20 k-points, bands at 3 k-points): 3.7 min on 16 vCPUs (AMD EPYC).", "Our DFT code, r²SCAN single point with band energies (28 atoms, 48 k-points, bands at 4 k-points): 14 s on 16 vCPUs (Intel Xeon).", "Our DFT code, r²SCAN DFPT Γ-point phonons, permittivity and Born charges with their ground state (28 atoms, 3×3×3 k-mesh, further k-points of its own for the field's response): 77 s on 16 vCPUs (AMD EPYC).", "pydefect, finite-size charge corrections, 24 runs: 2 to 4 s each on 4 vCPUs, summing to 66 s.", "Its runs, timed or not, include those on the perfect crystal, and any on an element, but not those behind its hull of competing phases."]}}